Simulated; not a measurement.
{"formula": "Sc5Au4Ga", "space_group": "P4/mmm", "property": "plasma frequency and Fermi velocity", "method": {"name": "r²SCAN", "program": "The DFT code and BoltzTraP2 26.3.1", "known_error": "In our tests on 28 metals, its plasma frequencies missed the measured ones by 13% in the median and were mostly too high, most of all in the magnets Fe and FeSn, at 1.7 and 2.6 times the measured."}, "notes": ["BoltzTraP2 interpolated the bands from 128 irreducible k-points. The sums over the Fermi surface are at 300 K, without spin–orbit coupling. The plasma frequency is Drude's, unscreened. All electrons are taken to have one mean free path λ, which isn't calculated. Correlations that make electrons heavier are left out."], "values": {"plasma_frequency_eV": 4.47, "rms_fermi_velocity_1e5_m_per_s": 5.15, "resistivity_times_mean_free_path_1e-16_ohm_m2": 13.4, "lowest_plasma_frequency_eV": 3.59, "highest_plasma_frequency_eV": 4.84, "resistivity_times_mean_free_path_along_best_axis_1e-16_ohm_m2": 11.7, "resistivity_times_mean_free_path_along_worst_axis_1e-16_ohm_m2": 19.1}, "structure": {"cell": {"a": 3.371, "c": 16.947}, "sites": [["Sc", "1a", 0, 0, 0], ["Sc", "2g", 0, 0, 0.2011], ["Sc", "2g", 0, 0, 0.4015], ["Au", "2h", 0.5, 0.5, 0.0991], ["Au", "2h", 0.5, 0.5, 0.3044], ["Ga", "1d", 0.5, 0.5, 0.5]], "relaxed_in": "r²SCAN", "starting_structure": "a calculated one from the Alexandria database"}, "ground_state": {"method": "r²SCAN", "program": "dft", "energy_above_hull_meV_per_atom": 9, "magnetic_order": "none"}, "notes_on_the_results": {"notes": ["The plasma frequency is 4.84 eV in the ab plane and 3.59 along c, with a root mean square of 4.47. On their own k-mesh, these sums have 0.55 states per eV and atom at the Fermi level.", "The resistivity times λ is 11.7 × 10⁻¹⁶ Ω m² in the ab plane and 19.1 along c, with a harmonic mean of 13.4."]}, "run_times": {"this_property": ["r²SCAN single point with band energies (10 atoms, 256 k-points, bands at 56 k-points): 27 s on 4 vCPUs (Intel Xeon).", "r²SCAN single point with band energies, 2 runs (10 atoms, 256 k-points): 11 s (bands at 128 k-points) and 15 s (bands at 320 k-points) on 16 vCPUs (AMD EPYC).", "BoltzTraP2, band interpolation and Boltzmann transport, 2 runs (10 atoms, 9 bands): 6 s (56 irreducible k-points) and 6 s (128 irreducible k-points) on 4 vCPUs (AMD EPYC).", "Together these used 9.5 vCPU-minutes."]}}